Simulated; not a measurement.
{"formula": "MgGeSb2", "space_group": "I-42d", "property": "infrared spectrum", "method": {"name": "r²SCAN+rVV10, from the harmonic vibrations at Γ and the Born charges, with the response to a field in r²SCAN", "program": "dft", "known_error": "In our tests of r²SCAN on 200 measured infrared and Raman lines of 41 crystals, half of the frequencies were within 1.6% and nine in ten within 7%, soft ones worst, but no intensity was compared with a measurement."}, "notes": ["By symmetry, the optical modes are A1 + 3B1, seen in Raman spectra alone; 3B2 + 6E, seen in both Raman and infrared spectra; and 2A2, seen in neither.", "Only a few kinds of bond are examined in naming a mode's motion, so it may also stretch others.", "The lines are at their harmonic, transverse frequencies. Stability away from Γ wasn't calculated. Intensities are areas, averaged over directions and for a mole of the formula as it's written. A relative one has the largest as 100, and is null where symmetry forbids the line. Brackets give the direction of the field that is absorbed. Only the main shares of the kinetic energy are given.", "The values leave out spin–orbit coupling.", "The remaining notes are on the crystal's structure and ground state.", "Without spin–orbit coupling, a narrow gap in r²SCAN+rVV10 of a compound of Sb, Te, Hg or Tl can be too wide as well as too narrow.", "With spin–orbit coupling a gap in r²SCAN+rVV10 is usually too narrow, so it needn't be nearer the real one than the gap without."], "values": {"infrared_active_lines": 9, "strongest_line_cm-1": 263, "its_intensity_km_per_mol": 358, "total_intensity_km_per_mol": 597, "highest_polar_longitudinal_frequency_cm-1": 275, "lines": [{"frequency_cm-1": 46, "symmetry": "E (⊥ c)", "relative_intensity": 0, "raman_active": true, "kinetic_energy": "Sb 77%"}, {"frequency_cm-1": 74, "symmetry": "E (⊥ c)", "relative_intensity": 0, "raman_active": true, "kinetic_energy": "Sb 73%, Ge 22%"}, {"frequency_cm-1": 77, "symmetry": "B2 (∥ c)", "relative_intensity": 0, "raman_active": true, "kinetic_energy": "Sb 68%, Ge 18%"}, {"frequency_cm-1": 83, "symmetry": "B1", "relative_intensity": null, "raman_active": true, "kinetic_energy": "Sb 66%, Ge 19%, Mg 15%"}, {"frequency_cm-1": 125, "symmetry": "A2", "relative_intensity": null, "raman_active": false, "kinetic_energy": "Sb 100%"}, {"frequency_cm-1": 135, "symmetry": "A1", "relative_intensity": null, "raman_active": true, "kinetic_energy": "Sb 100%"}, {"frequency_cm-1": 144, "symmetry": "A2", "relative_intensity": null, "raman_active": false, "kinetic_energy": "Sb 100%", "motion": "stretches Ge–Sb"}, {"frequency_cm-1": 208, "symmetry": "E (⊥ c)", "relative_intensity": 0, "raman_active": true, "kinetic_energy": "Ge 75%", "motion": "stretches Ge–Sb"}, {"frequency_cm-1": 211, "symmetry": "B1", "relative_intensity": null, "raman_active": true, "kinetic_energy": "Ge 78%, Sb 22%", "motion": "stretches Ge–Sb"}, {"frequency_cm-1": 215, "symmetry": "B2 (∥ c)", "relative_intensity": 3, "raman_active": true, "kinetic_energy": "Ge 58%, Sb 40%", "motion": "stretches Ge–Sb"}, {"frequency_cm-1": 221, "symmetry": "E (⊥ c)", "relative_intensity": 5, "raman_active": true, "kinetic_energy": "Ge 64%, Sb 31%", "motion": "stretches Ge–Sb"}, {"frequency_cm-1": 251, "symmetry": "B2 (∥ c)", "relative_intensity": 35, "raman_active": true, "kinetic_energy": "Mg 77%, Sb 21%", "motion": "stretches Mg–Sb"}, {"frequency_cm-1": 254, "symmetry": "E (⊥ c)", "relative_intensity": 21, "raman_active": true, "kinetic_energy": "Mg 81%, Sb 16%", "motion": "stretches Mg–Sb"}, {"frequency_cm-1": 255, "symmetry": "B1", "relative_intensity": null, "raman_active": true, "kinetic_energy": "Mg 85%", "motion": "stretches Mg–Sb"}, {"frequency_cm-1": 263, "symmetry": "E (⊥ c)", "relative_intensity": 100, "raman_active": true, "kinetic_energy": "Mg 81%, Sb 17%", "motion": "stretches Mg–Sb"}]}, "structure": {"cell": {"a": 6.41, "c": 12.089}, "sites": [["Mg", "4a", 0, 0, 0], ["Ge", "4b", 0, 0, 0.5], ["Sb", "8d", 0.2717, 0.25, 0.125]], "relaxed_in": "r²SCAN+rVV10", "starting_structure": "a calculated one from the Alexandria database"}, "ground_state": {"method": "r²SCAN+rVV10", "program": "dft", "energy_above_hull_meV_per_atom": 94, "magnetic_order": "none"}, "notes_on_the_results": {"notes": ["The Born charges, as means over directions and each element's atoms, are 1.74 for Mg, 1.40 for Ge and −1.57 for Sb. A line's dipole needn't follow from the mean Born charges, since their principal values run from −2.19 to −0.89 for Sb."]}, "run_times": {"this_property": ["r²SCAN+rVV10 finite-difference Γ-point phonons with their ground state (8 atoms, 147 k-points): 69 s on 16 vCPUs (AMD EPYC).", "r²SCAN DFPT permittivity and Born charges with their ground state (8 atoms, 147 k-points, further k-points of its own for the field's response): 42 s on 16 vCPUs (AMD EPYC).", "Together these used 30 vCPU-minutes."]}}